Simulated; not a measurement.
{"property": "core-level binding energies and their shifts (XPS)", "surface": "bare C54-TiSi₂(001)", "species": "CF (carbon monofluoride), after a reaction on the surface. It is split into C (bonded to the surface's Si and Ti) and F (bonded to the surface's Ti). Within the adsorbate 1 C–F bond opened.", "structure_from": "r²SCAN+rVV10 in our DFT code relaxed it, after a search with a learned potential. That search was for the whole adsorbate and met this product on the way, so other products may lie lower, and the barrier to it wasn't calculated. In that functional it lies at -7.78 eV from the clean slab and the free adsorbate.", "series": ["Core levels of the products of the adsorption of CFx on bare C54-TiSi₂(001), changing the number of F", "Core levels of the products of the adsorption of CF on bare silicides and aluminides, changing the compound"], "slab": "The slab was cut from the bulk crystal, with 4 atomic layers. The lowest 2 are held at the bulk's places. Here its cell has 32 Ti, 64 Si, C and F in all, on 1.57 nm², which makes 0.64 of the added species per nm². This four-layer slab takes a slight (2×1) distortion, which is calculated and not a measured one. The clean face is metastable, as a rearranged form of a slab of 96 atoms lies about 1.1 eV lower in r²SCAN+rVV10.", "definition": "A binding energy is the energy that takes one electron out of that atom's core shell, with the other electrons relaxed and the nuclei held, as in the main line of an X-ray photoelectron spectrum (XPS). It counts from the Fermi level. For a shift from a gas, the clean face's work function is added. A shift is this line less the other, so that a positive one is a higher binding energy. Its initial-state part is the change in the depth of the shell's Kohn–Sham level without a hole, and its final-state part is the rest, which is negative where the hole is better screened. Satellites, multiplets and vibrations are left out.", "method": "Plane-wave PAW DFT in VASP 6.6.1, in r²SCAN, RPBE and PBEsol, all on that one structure, with a cutoff of 450 eV, real-space projectors, Gaussian smearing of 0.15 eV, a Γ-centred 3×3 mesh, and the Coulomb kernel cut off across the vacuum. The PAW files are Ti_sv, Si_GW, C and F. Each energy is the difference of two self-consistent total energies, with and without the hole (ΔSCF). The hole is spherical and has no spin, and the rest of the core is frozen. The runs have no spin. The electron goes to the Fermi level. Our own classical correction, for a charge and its mirror image with the calculated dipole, takes out the repulsion of the hole's periodic images. Charges are Bader's, from critic2, and count the hole's own. They're only a rough guide to a shift, since a hole makes its atom's basin swell, and the border between two atoms of one element moves easily. So a species' gain of Bader electrons overstates what the hole draws from the slab, most of all where its atom is bonded to the surface. A bond here is a distance within about 0.4 Å of the sum of two covalent radii.", "scale": "The calculation gives only differences, so each functional is made to match one measured line of each element, which no shift depends on: F 1s at 694.31 eV in HF gas (as given by Beach, 1985); C 1s at 290.84 eV in CH4 gas (as given by Wang and Chong, 2025); Ti 2p3/2 at 453.8 eV from the Fermi level in titanium (as given by the X-Ray Data Booklet); Si 2p3/2 at 107.1 eV in SiH4 gas (our estimate from the 107.3 eV that Ozaki et al., 2016 give for Si 2p, which we take for the doublet's centre).", "known_errors": "Our lab check was on faces of metals, clean and with atoms or small molecules. r²SCAN missed 19 measured shifts of the substrate's own top atoms by 0.07 eV on average, or 20% of their mean size (RPBE by 0.06 eV and PBEsol by 0.06 eV), and by 0.1 at most, and had the right sign in 15 of the 15 of 0.2 eV or more. It missed 34 binding energies by 0.20 eV on average, or 0.05% (RPBE by 0.26 eV and PBEsol by 0.27 eV), and by 0.7 at most. In a change of those from one species or surface to another it missed by 0.29 eV, or 23% of the changes' mean size. That met our own marks. It had no case like this one, with such a species on this sort of substrate, so these values' errors may be larger. The scale of Ti is set in a metallic crystal, and carries over to other materials less well. On such scales r²SCAN's binding energies of gases were off from measurements by -0.1 to +0.1 eV for Sn, -1.2 to -0.3 eV for Ti, -1.1 to -0.3 eV for Cr, +0.3 to +0.4 eV for Fe and +0.2 to +0.9 eV for Co (at most 0.3%), and no other element was tested. A distance between such a line and another element's has that error too, and shifts between like compounds should be surer. On the molecules by which we chose the PAW files, r²SCAN's shifts differed on average from those of all-electron PySCF, whose whole core relaxes, by 0.03 eV for F (3%; 8 molecules; 0.01 eV in the final-state part alone), 0.05 eV for C (1%; 10 molecules; 0.03 eV in the final-state part alone), 0.09 eV for Ti (3%; 3 molecules; 0.10 eV in the final-state part alone) and 0.18 eV for Si (7%; 6 molecules; 0.11 eV in the final-state part alone). In tests on Al, Cu or Ru, a line moved by 0.02 eV on average and 0.07 at most with the holes twice as far apart, at the same coverage (6 holes, in PBEsol); by 0.01 eV on average and 0.02 at most with a finer k-mesh (6 holes, in PBEsol); by 0.04 eV on average and 0.14 at most with a cutoff of 600 eV and exact projectors (6 holes, in r²SCAN). At the top of a tall species the holes' distance moved one by 0.11 eV. No thicker slab of a metal was tested. No shift of a surface species from a free molecule was checked against measurements, and such a one also has the error of the face's vacuum level. The lines are for this coverage, and include the field of the species in the other cells. In three PBEsol tests outside metals, a quarter of the coverage moved a line by 0.14 to 0.37 eV, or 14 to 27% of the species' change to the vacuum level. A line also depends on its structure: bonds 0.02 Å shorter moved one molecule's Hf 4f by 0.22 eV.", "substrate": {"about": "Its own lines are of a hole in a supercell of 108 atoms of the bulk crystal, at the slab's calculated lattice. The scales' crystals have lattices of their own, so even a pure metal's line can differ a little from the one that sets its scale.", "binding_energy_eV": {"Ti 2p3/2": {"r²SCAN": 453.35, "RPBE": 453.39, "PBEsol": 453.36}, "Si 2p3/2": {"r²SCAN": 98.97, "RPBE": 99.08, "PBEsol": 99.16}}, "clean_face's_work_function_eV": {"r²SCAN": 3.76, "RPBE": 3.66, "PBEsol": 3.84}, "work_function_with_the_species_in_r²SCAN_eV": 4.14}, "lines": [{"line": "F 1s", "atom": "F1", "which_is": "F, bonded to Ti of the surface", "atoms_like_it_with_itself": 1, "bond_lengths_ang": {"surface Ti": [1.8]}, "height_over_the_clean_face's_outermost_heavy_atom_ang": 1.9, "binding_energy_eV": {"r²SCAN": 683.74, "RPBE": 683.7, "PBEsol": 683.8}, "shifts": [{"from": "free HF's F bonded to H", "eV": {"r²SCAN": -6.81, "RPBE": -6.95, "PBEsol": -6.66}, "initial-state_part_in_r²SCAN_eV": -1.52, "final-state_part_in_r²SCAN_eV": -5.29}], "in_r²SCAN": {"bader_charge_without_and_with_the_hole_e": [-0.68, -0.01], "species'_gain_of_bader_electrons_with_the_hole": 0.33, "correction_for_the_hole's_images_already_included_eV": -0.01}}, {"line": "C 1s", "atom": "C2", "which_is": "C, bonded to 2 Si and 3 Ti of the surface", "atoms_like_it_with_itself": 1, "bond_lengths_ang": {"surface Si": [1.77, 1.78], "surface Ti": [2.25, 2.27, 2.47]}, "height_over_the_clean_face's_outermost_heavy_atom_ang": 0.4, "binding_energy_eV": {"r²SCAN": 282.64, "RPBE": 282.72, "PBEsol": 282.95}, "shifts": [{"from": "free CH4's C bonded to 4 H", "eV": {"r²SCAN": -4.44, "RPBE": -4.46, "PBEsol": -4.05}, "initial-state_part_in_r²SCAN_eV": 0.51, "final-state_part_in_r²SCAN_eV": -4.95}], "in_r²SCAN": {"bader_charge_without_and_with_the_hole_e": [-2.54, -2.28], "species'_gain_of_bader_electrons_with_the_hole": 0.74, "correction_for_the_hole's_images_already_included_eV": 0.0}}, {"line": "Ti 2p3/2", "atom": "Ti3", "which_is": "surface Ti bonded to 10 Si, and to C of the species", "atoms_like_it_with_itself": 1, "bond_lengths_ang": {"Si": "2.64 to 2.77", "species C": [2.47]}, "height_over_the_clean_face's_outermost_heavy_atom_ang": -2.1, "binding_energy_eV": {"r²SCAN": 453.7, "RPBE": 453.72, "PBEsol": 453.69}, "shifts": [{"from": "the substrate's own line", "eV": {"r²SCAN": 0.35, "RPBE": 0.32, "PBEsol": 0.33}, "initial-state_part_in_r²SCAN_eV": 0.46, "final-state_part_in_r²SCAN_eV": -0.11}], "in_r²SCAN": {"bader_charge_without_and_with_the_hole_e": [1.28, 0.87], "correction_for_the_hole's_images_already_included_eV": 0.0}}, {"line": "Si 2p3/2", "atom": "Si4", "which_is": "surface Si bonded to 2 Si and 2 Ti, and to C of the species", "atoms_like_it_with_itself": 2, "bond_lengths_ang": {"Si": [2.44, 2.53], "Ti": [2.49, 2.72], "species C": [1.78]}, "height_over_the_clean_face's_outermost_heavy_atom_ang": 0.0, "binding_energy_eV": {"r²SCAN": 99.62, "RPBE": 99.65, "PBEsol": 99.73}, "shifts": [{"from": "the substrate's own line", "eV": {"r²SCAN": 0.65, "RPBE": 0.57, "PBEsol": 0.58}, "initial-state_part_in_r²SCAN_eV": 0.54, "final-state_part_in_r²SCAN_eV": 0.11}], "in_r²SCAN": {"bader_charge_without_and_with_the_hole_e": [0.57, -0.18], "correction_for_the_hole's_images_already_included_eV": 0.0}}, {"line": "Ti 2p3/2", "atom": "Ti5", "which_is": "surface Ti bonded to 8 Si, and to F of the species", "atoms_like_it_with_itself": 1, "bond_lengths_ang": {"Si": "2.68 to 2.93", "species F": [1.8]}, "height_over_the_clean_face's_outermost_heavy_atom_ang": 0.2, "binding_energy_eV": {"r²SCAN": 454.49, "RPBE": 454.46, "PBEsol": 454.42}, "shifts": [{"from": "the substrate's own line", "eV": {"r²SCAN": 1.14, "RPBE": 1.06, "PBEsol": 1.06}, "initial-state_part_in_r²SCAN_eV": 1.33, "final-state_part_in_r²SCAN_eV": -0.19}], "in_r²SCAN": {"bader_charge_without_and_with_the_hole_e": [1.51, 1.09], "correction_for_the_hole's_images_already_included_eV": 0.0}}, {"line": "Ti 2p3/2", "atom": "Ti6", "which_is": "surface Ti bonded to 6 Si, and to C of the species", "atoms_like_it_with_itself": 2, "bond_lengths_ang": {"Si": [2.53, 2.55, 2.66, 2.71, 2.8, 2.85], "species C": [2.25]}, "height_over_the_clean_face's_outermost_heavy_atom_ang": -0.1, "binding_energy_eV": {"r²SCAN": 453.83, "RPBE": 453.84, "PBEsol": 453.81}, "shifts": [{"from": "the substrate's own line", "eV": {"r²SCAN": 0.48, "RPBE": 0.45, "PBEsol": 0.45}, "initial-state_part_in_r²SCAN_eV": 0.81, "final-state_part_in_r²SCAN_eV": -0.33}], "in_r²SCAN": {"bader_charge_without_and_with_the_hole_e": [1.3, 0.91], "correction_for_the_hole's_images_already_included_eV": 0.0}}], "agreement_of_the_functionals": {"shifts_whose_sign_they_agree_on": 6, "shifts_whose_sign_they_disagree_on": 0, "their_mean_span": "0.15 eV, or 6% of the shifts' mean size"}, "clean_face's_top_atoms'_binding_energies_in_r²SCAN_eV": ["Si bonded to 2 Si and 4 Ti, 0.1 Å deep: 99.04", "Ti bonded to 8 Si, 0.1 Å deep: 453.74", "Ti bonded to 10 Si, 2.2 Å deep: 453.35", "Ti bonded to 10 Si, 2.1 Å deep: 453.68", "Si bonded to 2 Si and 5 Ti, 2.2 Å deep: 99.11"], "structure": {"about": "In Å, with z along the outward normal. The atoms with lines are numbered, and the rest of the species and the slab's nearest atoms follow.", "cell_ang": [[12.547, 0.0, 0.0], [-1.763, 12.492, 0.0], [0.0, 0.0, 19.0]], "atoms": ["F1 0.00 0.00 0.00", "C2 3.37 5.51 -1.58", "Ti3 3.38 5.51 -4.05", "Si4 3.97 3.88 -1.95", "Ti5 0.21 0.07 -1.79", "Ti6 5.45 6.25 -2.03", "Si 2.75 7.13 -1.96", "Ti 1.28 4.75 -2.03", "Si 4.27 2.89 -4.16", "Ti 4.81 1.54 -2.05", "Si 5.11 7.65 -4.11", "Si 6.51 3.82 -2.02", "Si 6.10 4.98 -4.15", "Si 4.31 6.54 -6.29", "Si 2.45 4.47 -6.29", "Si 2.03 2.09 -2.00", "Si -0.25 1.37 -4.09", "Si 1.05 -2.46 -2.04", "Si 0.68 -1.22 -4.12", "Si 7.28 8.25 -1.95", "Si 1.65 3.37 -4.12", "Si 0.67 6.06 -4.13", "Si 2.50 8.14 -4.16", "Si -0.60 2.75 -1.96", "Si 8.22 5.87 -1.95", "Si 4.70 9.00 -1.95", "Si 3.01 -0.44 -2.02", "Si -2.55 0.79 -2.05", "Si -1.52 -2.28 -2.06", "Ti 1.59 7.07 -6.29"]}, "run_times": ["the ground state of a slab in VASP, in PBEsol and then RPBE and then r²SCAN (98 atoms): 2,337 s on 16 vCPUs (AMD EPYC).", "a core hole of a slab in VASP, in PBEsol and then RPBE and then r²SCAN, 6 runs (98 atoms): 2,621 to 4,736 s each on 16 vCPUs (AMD EPYC, Intel Xeon)."]}